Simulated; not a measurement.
{"formula": "BiAlO3", "space_group": "Pnma", "property": "effective masses", "method": {"name": "r²SCAN without spin–orbit coupling or phonons, as the bare bands' conductivity masses, averaged over each edge's carriers at 300 K", "program": "The DFT code and BoltzTraP2 26.3.1", "known_error": "Without spin–orbit coupling, masses in compounds of Tl, Pb, Bi, Po or At can be far off, and in our tests on two lead chalcogenides were about four times the measured ones or more."}, "notes": ["A carrier's mass is the harmonic mean over directions.", "The distance to the next band is the least at one k-point, among the states within 0.1 eV of the edge.", "Spin–orbit coupling on its heavy atoms can change the masses markedly.", "Coordinates of k are in the reciprocal axes of the conventional cell.", "The remaining notes are on the crystal's structure and ground state.", "With spin–orbit coupling a gap in r²SCAN is usually too narrow, so it needn't be nearer the real one than the gap without."], "caution": "The crystal's structure or ground state is in some doubt; see the notes after the results.", "structure": {"cell": {"a": 5.383, "b": 7.549, "c": 5.328}, "sites": [["Bi", "4c", 0.0397, 0.25, 0.494], ["Al", "4a", 0, 0, 0], ["O", "4c", 0.4845, 0.25, 0.563], ["O", "8d", 0.2192, 0.5329, 0.7188]], "relaxed_in": "r²SCAN", "starting_structure": "a calculated one from the Alexandria database"}, "values": {"electron_mass_mₑ": 0.43, "electron_masses_by_direction_mₑ": {"along b": 0.28, "along a": 0.49, "along c": 0.74}, "electron_density_of_states_mass_mₑ": 0.46, "effective_density_of_conduction_states_at_300_K_per_cm3": 7.8e+18, "conduction_bottom_at": "Γ", "distance_to_the_next_conduction_band_eV": 1.66, "hole_mass_mₑ": 1.7, "hole_masses_by_direction_mₑ": {"along b": 1.2, "along a": 1.4, "along c": 4.6}, "hole_density_of_states_mass_mₑ": 3.8, "effective_density_of_valence_states_at_300_K_per_cm3": 1.8e+20, "valence_top_at": "near k = (0.37, 0, 0)", "distance_to_the_next_valence_band_eV": 0.0}, "ground_state": {"method": "r²SCAN", "program": "dft", "energy_above_hull_meV_per_atom": 73, "magnetic_order": "none"}, "notes_on_the_results": {"notes": ["The remaining notes are on the crystal's structure and ground state.", "Another structure of this formula, one built by analogy with a form of BiGaO₃, in space group Pcca, lies 27 meV per atom below the crystal.", "Another structure of this formula, a measured one (COD 4002369) in space group R3c, lies 20 meV per atom below the crystal.", "Without spin–orbit coupling, a wide gap in r²SCAN of an oxide of Bi is typically within about 10% of the measured edge of absorption."]}, "run_times": {"this_property": ["r²SCAN single point with band energies, 6 runs (20 atoms, 54 k-points): from 7 s (bands at 54 k-points) to 23 s (bands at 320 k-points) on 16 vCPUs (AMD EPYC), summing to 74 s.", "r²SCAN single point with band energies (20 atoms, 54 k-points, bands at 1 k-point): 8 s on 4 vCPUs (AMD EPYC).", "BoltzTraP2, band interpolation and Boltzmann transport (20 atoms, 4 bands, 789 irreducible k-points): 19 s on 4 vCPUs (AMD EPYC).", "Together these used 22 vCPU-minutes."]}}